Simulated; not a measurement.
{"formula": "BaMoF7", "space_group": "P2_1/c", "property": "refractive index and optical absorption", "method": {"name": "r²SCAN+U by independent particles, moved to HSE06's gap, without excitons, local fields, phonons or spin–orbit coupling", "program": "dft", "known_error": "We have no test on magnets, and in our tests on 54 other crystals with direct gaps over 1.2 eV, it missed the refractive index measured below the gap by 3% on average."}, "notes": ["In a magnet one shift for all transitions is crude, and those within an ion's own shell, which colour many such crystals, are missing.", "The onsets share the error of HSE06's gap. In our one test on a magnet of a 4d or 5d metal HSE06's gap was about 2 eV wider than the measured one, and in 44 magnetic insulators of 3d metals it missed by 0.7 eV on average.", "Coordinates of k are in the reciprocal axes of the conventional cell.", "The remaining notes are on the crystal's structure and ground state.", "The gap in r²SCAN+U may be too narrow, but a U on Mo or W can also open a gap in a crystal that is really a metal.", "r²SCAN+U can choose the wrong magnetic order, or give one to a crystal that really has none.", "A U can give moments to a compound with one d electron that really has none, as it does the metal SrVO₃, and VO₂, whose ions really pair."], "caution": "Some of these results are doubtful; see the notes after them.", "structure": {"cell": {"a": 5.437, "b": 9.92, "c": 10.207, "beta": 92.18}, "sites": [["Ba", "4e", 0.1938, 0.1719, 0.0075], ["Mo", "4e", 0.3323, 0.6038, 0.1848], ["F", "4e", 0.0525, 0.6943, 0.2411], ["F", "4e", 0.1134, 0.54, 0.6187], ["F", "4e", 0.179, 0.0552, 0.6254], ["F", "4e", 0.2702, 0.6971, 0.022], ["F", "4e", 0.3805, 0.0332, 0.3776], ["F", "4e", 0.3853, 0.5426, 0.3621], ["F", "4e", 0.4668, 0.2454, 0.7622]], "relaxed_in": "r²SCAN+U (U = 2.7 eV on Mo)", "starting_structure": "a calculated one from the Materials Project"}, "values": {"refractive_index_at_long_wavelengths": 1.65, "electronic_permittivity": 2.71, "refractive_index_at_589_nm": 1.68, "refractive_index_at_589_nm_by_polarisation": {"perpendicular to the ab plane": 1.66, "along a": 1.69, "along b": 1.69}, "birefringence_at_long_wavelengths": 0.028, "birefringence_at_589_nm": 0.032, "abbe_number": null, "onset_of_direct_absorption_at_1_per_μm_eV": 2.96, "onset_above_band_gap_eV": 0.62, "onset_of_direct_absorption_at_10_per_μm_eV": 5.82, "direct_absorption_at_589_nm_per_μm": 0, "efficiency_of_an_ideal_solar_cell_0.5_μm_thick_by_direct_absorption_percent": 4.8}, "ground_state": {"method": "r²SCAN+U", "program": "dft", "energy_above_hull_meV_per_atom": 81, "magnetic_order": "ferromagnetic", "kind_of_order_is_decided_in_this_method": false}, "notes_on_the_results": {"notes": ["Every transition is moved up by 0.54 eV, which makes the least direct gap 2.36 eV, as in HSE06. That is also its band gap, to within 0.02 eV.", "The transition across r²SCAN+U's least direct gap, at the zone-boundary point k = (0.5, 0, 0), is forbidden or nearly so: its Kane energy 2|p|²/m is under 0.01 eV. No transition at that point up to 3.0 eV higher has a mean Kane energy of 1 eV.", "Direct absorption that is under 1 per μm, but can still matter in a thick piece, begins at the least direct gap of 2.36 eV.", "Some polarisation reaches 1 per μm at 2.40 eV, but from 2.47 to 2.94 eV none does, and only at 3.25 eV do they all. The first polarisation lies at 20° from a and the last at 19° from c, 88° apart. In between, the strongest absorption falls back to 0.00 per μm, at 2.80 eV.", "Up to 9 eV, the mean ε₂, smoothed by 0.1 eV, has peaks of 0.22 at 3.6 eV, 2.7 at 6.0 eV, 2.8 at 6.5 eV and 1.9 at 7.5 eV.", "The mean index rises by 0.0082 from 656 to 486 nm, for an Abbe number of 83.2, which doesn't count, since the crystal absorbs at or near those wavelengths.", "Sunlight (AM1.5G) offers 8.3 mA/cm² above the band gap of 2.34 eV, of which a film 500 nm thick on a mirror, with no reflection at its front, absorbs 2.6. With only the radiative loss of a perfect absorber with that gap, a film's efficiency would be 4.8%.", "A weaker band lies below the main absorption, and the onset at 1 per μm may be either's.", "The remaining notes are on the crystal's structure and ground state.", "The crystal lies 81 meV per atom above another structure of this formula, one built by analogy with a form of SrTaF₇, in space group P2_1/m.", "The magnetic order is undecided, since the lowest states are too close to rank with confidence."]}, "run_times": {"this_property": ["HSE06 single point with band energies (36 atoms, 16 k-points, bands at 6 k-points, spin-polarised): 72 s on 32 vCPUs (AMD EPYC).", "r²SCAN+U single point with independent-particle optics (36 atoms, 72 k-points, 36-point k-mesh for the optics, 302 bands, k·p interpolation between the k-points, spin-polarised): 1.9 min on 16 vCPUs (AMD EPYC).", "r²SCAN+U single point with independent-particle optics (36 atoms, 72 k-points, 1 k-point for the optics, 93 empty bands, spin-polarised): 1.8 min on 16 vCPUs (AMD EPYC).", "Together these used 99 vCPU-minutes."]}}